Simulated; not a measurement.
{"formula": "Y2Cu3AuAl4", "space_group": "P-4m2", "property": "Mössbauer parameters", "of": {"nucleus": "197Au"}, "method": {"name": "r²SCAN", "program": "dft", "known_error": "Those of linear gold(I) were 11 to 38% too small, and those of square-planar gold(III) up to 1.9 mm/s off, most of all where the measured one is near zero."}, "notes": ["Spin–orbit coupling is left out, which can move the gradients at and beside Au. In our tests it moved some heavy elements' by next to nothing, and Bi's in Bi₂Se₃ by over half.", "The line was fitted to shifts from −1.47 to +2.45 mm/s, so one outside that range may be further off."], "structure": {"cell": {"a": 4.155, "c": 10.21}, "sites": [["Y", "2g", 0, 0.5, 0.2547], ["Cu", "1a", 0, 0, 0], ["Cu", "2g", 0, 0.5, 0.6295], ["Au", "1b", 0.5, 0.5, 0], ["Al", "1c", 0.5, 0.5, 0.5], ["Al", "1d", 0, 0, 0.5], ["Al", "2g", 0, 0.5, 0.8619]], "relaxed_in": "r²SCAN", "starting_structure": "a calculated one from the Alexandria database"}, "values": {"sites": {"Au": {"isomer_shift_mm_per_s": null, "quadrupole_splitting_mm_per_s": -1.23, "Vzz_1e21_V_per_m2": -11.6, "asymmetry": 0, "Vzz_axis": "along c"}}}, "ground_state": {"method": "r²SCAN", "program": "dft", "energy_above_hull_meV_per_atom": 57, "magnetic_order": "none"}, "notes_on_the_results": {"notes": ["The parameters are for atoms at rest. Velocities are for the γ ray of 77.3 keV. The splitting has the sign of eQVzz, for the ground level's tabulated quadrupole moment Q of +547 mb (Stone, IAEA, INDC(NDS)-0833, 2021).", "At Au the isomer shift comes out as +4.74 mm/s.", "By Löwdin's projections in the DFT code, Au's d orbitals hold 9.57 electrons, and dxy + dx²−y² − (dxz + dyz)/2 − dz² is +0.02, with z along the axis of Vzz. These counts move charge from anions to cations, so they compare only between sites with like neighbours, and to about 0.03 electron. A positive imbalance makes Vzz more positive, but uneven p orbitals, which aren't counted, often outweigh it.", "The isomer shift is against a source in Pt, from the density at the nucleus by a straight line that is fitted to the measured shifts of 12 sites. It misses those by nearly a fifth of their range, so the shift isn't given as a value."]}, "run_times": {"this_property": ["r²SCAN single point with electric field gradients (10 atoms, 2,250 k-points): 73 s on 4 vCPUs (Intel Xeon).", "r²SCAN single point with electric field gradients on a coarser k-mesh as a check (10 atoms, 1,024 k-points): 39 s on 4 vCPUs (Intel Xeon).", "r²SCAN single point (10 atoms, 486 k-points): 36 s on 4 vCPUs (AMD EPYC).", "Together these used 9.9 vCPU-minutes."]}}